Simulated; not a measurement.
{"formula": "Sr3W5N12", "space_group": "Ia-3d", "property": "refractive index and optical absorption", "method": {"name": "r²SCAN by independent particles, moved to HSE06's gap, without excitons, local fields, phonons or spin–orbit coupling", "program": "dft", "known_error": "In our tests on 54 crystals with direct gaps over 1.2 eV, it missed the refractive index measured below the gap by 3% on average, while Abbe numbers were about a quarter too high, and absorption near the edge was often only half the measured."}, "notes": ["If p, d or f levels of W form a band edge, spin–orbit coupling mixes them, which can brighten a weak or forbidden transition, though not one that parity forbids.", "The onsets share the error of HSE06's gap. In our tests on 150 semiconductors to which it gave 1 to 4 eV, HSE06 missed the measured gap by 0.3 eV on average, and was up to about 1 eV too narrow in ionic ones.", "The remaining notes are on the crystal's structure and ground state.", "The gap in r²SCAN is typically 20 to 30% too narrow, by our tests."], "caution": "Some of these results are doubtful; see the notes after them.", "values": {"refractive_index_at_long_wavelengths": 3.29, "electronic_permittivity": 10.8, "refractive_index_at_589_nm": 4.98, "abbe_number": null, "onset_of_direct_absorption_at_1_per_μm_eV": 1.9, "onset_above_band_gap_eV": 0.21, "onset_of_direct_absorption_at_10_per_μm_eV": 2.04, "direct_absorption_at_589_nm_per_μm": 17, "efficiency_of_an_ideal_solar_cell_0.5_μm_thick_by_direct_absorption_percent": 22.2}, "structure": {"cell": {"a": 13.057}, "sites": [["Sr", "24c", 0.125, 0, 0.25], ["W", "16a", 0, 0, 0], ["W", "24d", 0.375, 0, 0.25], ["N", "96h", 0.0372, 0.0412, 0.645]], "relaxed_in": "r²SCAN", "starting_structure": "a calculated one from the Open Quantum Materials Database"}, "ground_state": {"method": "r²SCAN", "program": "dft", "energy_above_hull_meV_per_atom": 6, "magnetic_order": "none"}, "notes_on_the_results": {"notes": ["Every transition is moved up by 0.50 eV, which makes the least direct gap 1.69 eV, as in HSE06. That is also its band gap.", "The transition across r²SCAN's least direct gap, at Γ, is forbidden or nearly so: its Kane energy 2|p|²/m is under 0.01 eV. The first transition at that point whose mean Kane energy is 1 eV or more lies 0.28 eV higher.", "Up to 9 eV, the mean ε₂, smoothed by 0.1 eV, has peaks of 16 at 2.3 eV, 17 at 2.9 eV and 7.9 at 4.8 eV.", "Light of 589 nm lies above the direct gap, so the index there is the real part of a complex one, which we haven't tested and which can change fast with the wavelength. The index doesn't rise from 656 nm to 486, where it is 4.36 and 3.74, so it has no Abbe number.", "Sunlight (AM1.5G) offers 22.8 mA/cm² above the band gap of 1.69 eV, of which a film 500 nm thick on a mirror, with no reflection at its front, absorbs 17.4. With only the radiative loss of a perfect absorber with that gap, a film's efficiency would be 22.2%."]}, "run_times": {"this_property": ["HSE06 single point (80 atoms, 2×2×2 k-mesh): 59 s on 32 vCPUs (Intel Xeon).", "r²SCAN single point with independent-particle optics (80 atoms, 3×3×3 k-mesh, 717 bands, k·p interpolation between the k-points): 3.0 min on 16 vCPUs (Intel Xeon).", "r²SCAN single point with independent-particle optics (80 atoms, 3×3×3 k-mesh, 1 k-point for the optics, 261 empty bands): 3.0 min on 16 vCPUs (Intel Xeon).", "Together these used 2.1 vCPU-hours."]}}